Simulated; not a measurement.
{"formula": "Bi2O2(SO4)", "space_group": "C2/c", "property": "relaxed structure and formation energy", "method": {"name": "r²SCAN", "program": "dft", "known_error": "On oxides and halides in our tests, it missed measured formation enthalpies by 0.07 eV per atom and volumes by 1% on average. Its competing phases and elements may have used one too. Put on one zero, their energies agreed within 0.13 meV per atom in nine of ten, but about one magnetic run in fifty ended in another state."}, "notes": ["A learned potential took the relaxation's first steps, and DFT finished it. No distortion of lower symmetry was looked for, except any that an order of spins or orbitals brings, so the crystal may be unstable against one.", "The values with spin–orbit coupling rest on a further run, with no atom moved. All the others leave it out. In our tests on four compounds of Pb, formation energies lay 0.12 eV per atom below measured enthalpies on average without the coupling, and 0.03 below with it.", "The hull is built from a list of measured and predicted phases of these elements, in the same method. Most of those were relaxed by a learned potential and then loosely by DFT, which in a few left the potential's cell as it was.", "Without spin–orbit coupling, which lowers free atoms of Tl, Pb, Bi and Po, the cohesive energy is too high.", "A label such as O1 counts that element's sites, in the structure's order.", "The formation energy is relative to rhombohedral Bi, orthorhombic S₈ and O₂ molecules.", "With spin–orbit coupling a gap in r²SCAN is usually too narrow, so it needn't be nearer the real one than the gap without."], "structure": {"cell": {"a": 14.227, "b": 4.229, "c": 8.191, "beta": 106.66}, "sites": [["Bi", "8f", 0.1678, -0.0115, 0.0833], ["S", "4e", 0, 0.4499, 0.25], ["O", "8f", 0.0084, 0.246, 0.4006], ["O", "8f", 0.09, 0.3561, 0.7826], ["O", "8f", 0.248, 0.4735, 0.622]], "relaxed_in": "r²SCAN", "before_relaxation": {"source": "a calculated one from the Open Quantum Materials Database", "space_group": "C2/c", "cell": {"a": 14.164, "b": 4.209, "c": 8.171, "beta": 106.81}, "sites": [["Bi", "8f", 0.1671, 0.0005, 0.083], ["S", "4e", 0, 0.4519, 0.25], ["O", "8f", 0.0066, 0.2461, 0.4008], ["O", "8f", 0.0908, 0.3528, 0.7856], ["O", "8f", 0.247, 0.4772, 0.622]]}}, "values": {"formation_energy_eV_per_atom": -1.479, "energy_above_hull_meV_per_atom": 0, "cohesive_energy_eV_per_atom": 4.21, "band_gap_eV": 3.34, "gap_is_direct": false, "least_direct_gap_eV": 3.58, "density_g_per_cm3": 7.68, "volume_Å3_per_atom": 13.12, "magnetic_order": "none", "formation_energy_with_spin_orbit_eV_per_atom": -1.366, "band_gap_with_spin_orbit_eV": 2.69, "least_direct_gap_with_spin_orbit_eV": 3.16, "dimensions_of_bonding": 3, "is_polar": false, "nearest_neighbours_Å": {"S–O": 1.48, "Bi–O": 2.24}, "neighbours": {"Bi": "8 O at 2.24 to 2.85 Å [1 more O at 3.37 Å]", "S": "4 O at 1.48 Å", "O1": "1 S at 1.48 Å and 2 Bi at 2.53 and 2.77 Å", "O2": "1 S at 1.48 Å and 2 Bi at 2.65 and 2.85 Å", "O3": "4 Bi at 2.24 to 2.52 Å"}, "shortest_distances_of_other_pairs_Å": {"Bi–Bi": 3.64}, "lowest_mixture_of_other_formulas": [{"formula": "Bi2O(SO4)2", "space_group": "P-1", "share_of_atoms": 0.667, "formation_energy_eV_per_atom": -1.482}, {"formula": "Bi14O20(SO4)", "space_group": "Cm", "share_of_atoms": 0.333, "formation_energy_eV_per_atom": -1.341, "structure_is_from": "the Materials Project"}], "energy_above_that_mixture_meV_per_atom": -44}, "notes_on_the_results": {"notes": ["Through its 8 O, Bi shares edges with 7 Bi, and corners with 2 Bi and 4 S. Through its 4 O, S shares corners with 8 Bi.", "Another structure of this formula, one built by analogy with a form of As₂SO₆, in space group P2_12_12, lies 55 meV per atom above the crystal.", "The relaxed crystal is itself among the listed phases, one from OQMD.", "No moments survive from a start with parallel spins.", "The band gap is indirect, from the zone-boundary point k = (0.5, 0.5, 0) to Γ. The least direct gap lies at Γ. Here k is in the reciprocal axes of the conventional cell.", "Without spin–orbit coupling, a wide gap in r²SCAN of an oxide of Bi is typically within about 10% of the measured edge of absorption."]}, "run_times": {"relaxation_and_ground_state": ["The learned potential PET-MAD, first guess at the structure, which DFT may not use (18 atoms): 17 s on 4 vCPUs (AMD EPYC).", "r²SCAN single point, 3 runs (18 atoms): from 8 s (30 k-points) to 16 s (200 k-points) on 4 vCPUs, summing to 33 s.", "r²SCAN relaxation (18 atoms, 36 k-points, 6 steps): 13 s on 4 vCPUs (Intel Xeon 6975P-C).", "r²SCAN single point with band energies, 2 runs (18 atoms, 36 k-points): 11 s (bands at 37 k-points) and 23 s (bands at 99 k-points) on 4 vCPUs.", "r²SCAN+SOC single point with band energies (18 atoms, 30 k-points, bands at 10 k-points): 30 s on 4 vCPUs (Intel Xeon 6975P-C).", "r²SCAN+SOC single point with band energies (18 atoms, 30 k-points, with a search for the band edges over many further k-points): 12 s on 16 vCPUs (AMD EPYC).", "Together these used 12 vCPU-minutes."]}}